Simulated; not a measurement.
{"formula": "Rh2In", "space_group": "Pnma", "property": "electric field gradients and quadrupole couplings", "method": {"name": "r²SCAN", "program": "dft", "known_error": "In our tests on 74 crystals, 83 quadrupole couplings of various elements lay typically 10% from the measured ones, and within 25% four times in five, though small ones can be far off."}, "notes": ["The gradients are for atoms at rest. Vzz is the tensor's principal value of largest size. A coupling is the size of eQVzz/h, for the isotope's tabulated quadrupole moment Q (Stone, IAEA, INDC(NDS)-0833, 2021). A site's number counts its element's sites in the structure's order.", "Spin–orbit coupling is left out, which can move the gradients at and beside In. In our tests it moved some heavy elements' by next to nothing, and Bi's in Bi₂Se₃ by over half."], "caution": "Some of these results are doubtful; see the notes after them.", "structure": {"cell": {"a": 5.543, "b": 4.122, "c": 8.216}, "sites": [["Rh", "4c", 0.0904, 0.25, 0.2444], ["Rh", "4c", 0.1417, 0.25, 0.5737], ["In", "4c", 0.1531, 0.25, 0.9031]], "relaxed_in": "r²SCAN", "starting_structure": "a calculated one from the Alexandria database"}, "values": {"sites": {"Rh1": {"Vzz_1e21_V_per_m2": -1.72, "asymmetry": 0.05}, "Rh2": {"Vzz_1e21_V_per_m2": 2.29, "asymmetry": 0.69}, "In": {"Vzz_1e21_V_per_m2": 4.72, "asymmetry": 0.55, "Vzz_axis": "at 51° to its shortest bond (to Rh)", "isotope": "115In", "quadrupole_coupling_size_MHz": 88.1, "highest_NQR_line_MHz": 14.3}}}, "ground_state": {"method": "r²SCAN", "program": "dft", "energy_above_hull_meV_per_atom": 98, "magnetic_order": "none"}, "notes_on_the_results": {"notes": ["By Löwdin's projections, In's p orbital along the axis of Vzz holds 0.68 electrons, and the two across it 0.73 each on average. These counts move charge from anions to cations, so they compare only between sites with like neighbours, and to about 0.03 electron. In our tests an imbalance of under 0.2 electron followed the gradient poorly.", "At Rh1 and Rh2, a coarser mesh of k-points may change the gradient by up to a quarter, or by 0.04 × 10²¹ V/m² where it is small."]}, "run_times": {"this_property": ["r²SCAN single point with electric field gradients, 2 runs (12 atoms): 5 s (490 k-points) and 29 s (1,008 k-points) on 16 vCPUs.", "r²SCAN single point (12 atoms, 490 k-points): 19 s on 16 vCPUs (Intel Xeon).", "Together these used 14 vCPU-minutes."]}}